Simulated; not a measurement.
{"material": "amorphous As₃₄S₃₄Se₃₂", "family": "infrared chalcogenide glasses", "design": {"base": "Se", "second": "S", "second_percent": 34, "third": "As", "third_percent": 34, "fourth": null, "fourth_percent": 0}, "nominal_atomic_percent": {"As": 34.0, "S": 34.0, "Se": 32.0}, "method": "One cell of this glass, which learned potentials quenched from the melt and DFT then relaxed. One cell's values scatter about the glass's. The melts were cooled under a load, which was chosen to bring six trial glasses near their measured densities. So fast a quench leaves more disorder than a real glass has, and the composition may really crystallise or unmix. VASP then calculated the cells in r²SCAN+rVV10 at one k-point, without spin. A cell counts as relaxed if no force is over 0.15 eV/Å. A learned potential proposes how the ions follow a strain or a field, and directions in which it slides are pinned. That can leave one cell's modulus a fifth too high. The moduli are Voigt's averages, an upper bound. Neighbours are counted within 0.4 Å of the sum of their covalent radii but not across four-membered rings, and their means are over the atoms. The mean bond length averages each kind of bond's median. The formation energy is from the elements' crystals and molecules, whose runs had their own cutoff and k-meshes, with no correction. The electrons' responses are plain r²SCAN's. The spectrum is of independent electrons on a finer mesh, with the empty bands raised by HSE06's shift. Tauc's line is fitted where α is 100,000 to 400,000 per cm. The index is at 1550 nm, from that spectrum alone. The index leaves out the defects' absorption, below the Tauc gap or under 0.25 eV in r²SCAN. A nearly gapless cell's index can be a fifth from the others'.", "check_against_measurements": {"summary": "Against measurements on chalcogenide films and glasses, this method's mean error, and its root-mean-square error in a change, were: density 3% low and 4% (32 cases, and 1 with no value); Young's modulus 14% low and 20% (32 cases); index 7% high and 11% (18 cases); dielectric constant κ 4% high and 24% (8 cases, and 2 with no value); Tauc gap 22% low and 29% (27 cases). Over amorphous materials of all sorts, they were 1% high and 2% for 50 bond lengths, and 1% high and 13% for 53 coordination numbers. Between like materials the Tauc gap did no better than predicting no change. There were too few cases to judge dielectric constant κ. No formation energy or thermal conductivity was compared.", "properties": {"density": {"bar": "met", "least_change_taken_as_resolved": "10%"}, "Young's modulus": {"bar": "missed, with an error in a change of 20%, against a bar of 13% and 44% for predicting no change", "least_change_taken_as_resolved": "22%"}, "refractive index": {"bar": "missed, with an error in a change of 11%, against a bar of 3.5% and 22% for predicting no change", "least_change_taken_as_resolved": "13%"}, "mean bond length": {"bar": "missed, with an error in a change of 2.7% among films, against a bar of 2% and 22% for predicting no change", "least_change_taken_as_resolved": "4%"}, "mean coordination number": {"bar": "missed, with an error in a change of 13% (15% among films), against a bar of 10% and 69% for predicting no change", "least_change_taken_as_resolved": "17%"}}, "failed": {"Tauc gap, between like materials": "an error in a change of 29%, against a bar of 9% and 24% for predicting no change"}}, "atoms_in_the_cell": {"As": 34, "S": 34, "Se": 32}, "density_g_per_cm3": 3.767, "youngs_modulus_gpa": 14.413, "mean_coordination": 2.32, "mean_bond_length_angstrom": 2.338, "formation_energy_ev_per_atom": -0.028, "refractive_index": 2.667, "tauc_gap_ev": 1.765, "bulk_modulus_gpa": 12.781, "shear_modulus_gpa": 5.493, "hse06_gap_between_levels_at_gamma_ev": 0.444, "failures": ["It gave no response to a field. Its gap in r²SCAN is under 0.25 eV, which is too narrow for a finite field."], "structure_from_the_learned_potential": {"cubic_cell_side_angstrom": 14.01, "positions_angstrom": {"As": [[6.111, 1.065, 13.778], [9.895, 0.8, 8.774], [1.944, 7.02, 5.042], [0.763, 2.702, 1.835], [9.668, 0.65, 2.083], [6.594, 9.256, 13.413], [12.472, 9.241, 11.638], [13.471, 6.385, 9.755], [4.704, 3.614, 4.638], [6.649, 11.906, 2.412], [13.08, 3.068, 9.456], [13.51, 12.906, 1.566], [9.616, 7.918, 5.774], [7.193, 10.546, 5.559], [10.119, 1.03, 12.956], [8.105, 3.607, 3.863], [8.461, 6.617, 2.694], [1.792, 2.008, 5.598], [12.347, 4.013, 5.437], [10.538, 5.198, 8.242], [1.748, 11.748, 13.022], [11.989, 9.292, 8.126], [7.819, 0.072, 6.413], [4.723, 6.348, 10.574], [3.306, 12.568, 5.604], [9.161, 6.716, 12.492], [4.249, 2.97, 11.361], [13.202, 1.263, 12.053], [13.938, 11.376, 5.961], [4.535, 7.536, 2.984], [12.026, 7.455, 0.675], [13.087, 9.557, 2.87], [1.603, 6.316, 1.629], [5.085, 13.582, 10.804]], "S": [[11.371, 8.054, 2.763], [4.482, 13.677, 12.974], [1.377, 9.48, 13.344], [9.194, 9.976, 6.644], [9.968, 13.479, 6.958], [5.036, 4.309, 9.687], [1.546, 12.079, 10.785], [1.417, 5.58, 10.618], [8.266, 11.851, 4.045], [9.026, 6.759, 7.651], [3.794, 5.839, 1.627], [6.789, 7.09, 9.964], [1.42, 11.848, 2.248], [13.541, 12.026, 13.441], [3.945, 1.271, 9.865], [6.357, 2.586, 12.13], [1.485, 0.958, 0.469], [1.441, 1.457, 12.516], [5.096, 1.321, 4.292], [4.864, 2.493, 1.007], [0.974, 5.471, 3.644], [12.783, 11.387, 7.941], [11.507, 1.609, 3.011], [7.001, 4.904, 2.343], [9.356, 4.563, 11.722], [8.409, 0.05, 11.842], [9.741, 5.175, 3.948], [4.199, 6.552, 5.052], [12.633, 3.414, 11.678], [12.556, 6.979, 11.742], [10.541, 13.361, 0.429], [9.063, 2.249, 0.576], [13.457, 0.87, 9.826], [4.562, 9.285, 0.436]], "Se": [[4.878, 10.906, 3.53], [8.639, 4.242, 9.683], [6.507, 12.237, 7.219], [12.386, 2.844, 1.368], [3.429, 7.408, 8.759], [10.353, 3.319, 6.698], [7.583, 1.347, 8.469], [1.02, 4.397, 0.206], [3.885, 1.111, 2.44], [6.952, 6.845, 13.617], [11.035, 9.368, 13.601], [2.167, 10.706, 6.637], [7.813, 9.947, 1.323], [13.303, 9.141, 5.226], [0.155, 8.56, 9.012], [10.361, 5.741, 0.346], [13.618, 2.203, 6.59], [12.808, 5.971, 6.578], [2.441, 8.702, 3.364], [5.139, 8.509, 7.561], [11.867, 11.602, 2.836], [10.649, 9.567, 10.106], [7.457, 7.663, 4.67], [1.66, 13.319, 3.897], [9.681, 12.953, 10.441], [3.261, 3.655, 6.596], [1.461, 3.745, 9.401], [3.635, 11.703, 10.208], [2.106, 0.136, 7.078], [6.346, 9.176, 9.462], [6.739, 3.961, 5.858], [3.241, 8.496, 12.811]]}}, "structure_relaxed_by_dft": {"cubic_cell_side_angstrom": 13.954, "positions_angstrom": {"As": [[6.029, 0.904, 13.715], [9.862, 1.05, 8.674], [2.072, 6.914, 5.125], [0.696, 2.585, 1.878], [9.607, 0.513, 2.197], [6.463, 9.418, 13.442], [12.224, 9.259, 11.589], [13.444, 6.547, 9.688], [4.726, 3.569, 4.572], [6.542, 11.957, 2.552], [13.1, 3.142, 9.375], [13.446, 12.771, 1.638], [9.642, 7.991, 5.7], [7.179, 10.555, 5.662], [9.989, 1.159, 13.018], [8.082, 3.68, 3.79], [8.475, 6.669, 2.607], [1.877, 1.864, 5.599], [12.432, 3.844, 5.185], [10.778, 5.15, 7.849], [1.646, 11.52, 13.021], [12.0, 9.458, 8.078], [7.707, 0.172, 6.414], [4.785, 6.26, 10.439], [3.345, 12.541, 5.565], [8.976, 6.667, 12.463], [4.324, 2.958, 11.215], [13.126, 1.242, 11.923], [0.029, 11.346, 5.825], [4.547, 7.409, 2.921], [11.901, 7.456, 0.564], [13.018, 9.489, 2.841], [1.508, 6.222, 1.764], [4.944, 13.478, 10.762]], "S": [[11.391, 7.904, 2.735], [4.361, 13.474, 12.952], [1.322, 9.234, 13.19], [9.252, 9.996, 6.657], [9.892, 13.637, 6.86], [5.31, 4.228, 9.584], [1.426, 12.032, 10.801], [1.287, 5.678, 10.775], [8.204, 11.922, 4.162], [9.216, 6.698, 7.587], [3.693, 5.739, 1.6], [6.862, 7.037, 9.909], [1.403, 11.658, 2.288], [13.403, 11.819, 13.484], [3.74, 1.227, 9.862], [6.378, 2.209, 11.898], [1.383, 0.886, 0.436], [1.385, 1.519, 12.475], [5.232, 1.324, 4.138], [4.879, 2.513, 0.845], [1.068, 5.285, 3.811], [12.792, 11.538, 7.77], [11.378, 1.585, 3.155], [6.953, 5.014, 2.289], [8.893, 4.357, 11.923], [8.482, 13.825, 11.828], [9.706, 5.242, 3.934], [4.283, 6.425, 5.027], [12.517, 3.397, 11.566], [12.131, 6.976, 11.48], [10.613, 13.414, 0.453], [8.864, 2.157, 0.8], [13.477, 0.933, 9.684], [4.44, 9.267, 0.52]], "Se": [[4.888, 10.777, 3.693], [8.81, 3.924, 9.843], [6.52, 12.267, 7.356], [12.252, 2.828, 1.524], [3.512, 7.401, 8.684], [10.398, 3.229, 6.367], [7.517, 1.423, 8.565], [0.898, 4.323, 0.294], [3.9, 1.191, 2.348], [6.86, 6.987, 13.656], [10.669, 9.27, 13.496], [2.238, 10.608, 6.499], [7.732, 10.089, 1.406], [13.303, 9.084, 5.21], [0.17, 8.791, 9.155], [10.266, 5.659, 0.314], [13.62, 2.168, 6.52], [12.611, 5.911, 6.419], [2.445, 8.561, 3.382], [5.249, 8.4, 7.433], [11.75, 11.509, 2.876], [10.536, 9.835, 9.99], [7.496, 7.78, 4.62], [1.786, 13.299, 3.753], [10.023, 13.21, 10.435], [3.309, 3.534, 6.571], [1.519, 3.963, 9.405], [3.481, 11.63, 10.131], [2.049, 0.027, 7.127], [6.466, 9.115, 9.325], [6.743, 4.009, 5.806], [3.286, 8.386, 12.748]]}}, "run_times": ["melt and quench on a learned NEP in LAMMPS, and an anneal on PET-MAD-S 1.6, 6 runs (100 atoms): 770 to 1,305 s each on 4 vCPUs (AMD EPYC, Intel Xeon).", "r²SCAN+rVV10 relaxation in VASP, 6 runs (100 atoms): 629 to 2,276 s each on 16 vCPUs (AMD EPYC, Intel Xeon).", "r²SCAN response to a field in VASP, with no result, 2 runs: 111 to 137 s each on 16 vCPUs (AMD EPYC, Intel Xeon).", "r²SCAN+rVV10 elastic constants in VASP, 6 runs (100 atoms): 761 to 1,337 s each on 16 vCPUs (AMD EPYC, Intel Xeon).", "HSE06 levels in VASP, 4 runs (100 atoms): 229 to 1,795 s each on 16 vCPUs (AMD EPYC, Intel Xeon).", "r²SCAN optical spectrum in VASP, 4 runs (100 atoms): 367 to 949 s each on 16 vCPUs (AMD EPYC, Intel Xeon).", "r²SCAN response to a field in VASP, 2 runs (100 atoms): 1,091 to 1,619 s each on 16 vCPUs (AMD EPYC, Intel Xeon).", "r²SCAN+rVV10 force constants in VASP, 2 runs (100 atoms): 450 to 1,255 s each on 16 vCPUs (AMD EPYC)."]}